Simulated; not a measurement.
{"formula": "PdRhF6", "space_group": "R-3", "property": "relaxed structure and formation energy", "method": {"name": "r²SCAN", "program": "dft", "known_error": "On oxides and halides in our tests, it missed measured formation enthalpies by 0.07 eV per atom and volumes by 1% on average. Its competing phases and elements may have used any of our builds. Put on one zero, their energies agreed within 0.13 meV per atom in nine of ten, but about one magnetic run in fifty ended in another state."}, "notes": ["A learned potential took the relaxation's first steps, and DFT finished it. No distortion of lower symmetry was looked for, except any that an order of spins or orbitals brings, so the crystal may be unstable against one.", "The hull is built from a list of measured and predicted phases of these elements, in the same method. Most of those were relaxed by a learned potential and then loosely by DFT, which in a few left the potential's cell as it was.", "In our tests the cohesive energies of 22 transition metals missed by 0.4 eV per atom on average, and a compound carries its elements' errors in proportion.", "The formation energy is relative to fcc Pd (ferromagnetic in r²SCAN, unlike the real metal; the moments lower that metal by about 10 meV per Pd atom), fcc Rh and F₂ molecules.", "Our list of phases has no other structure of this formula, so none was compared.", "Its gap is called direct or indirect in the zone of the magnetic cell, which is twice as large as the crystal's primitive cell and folds its bands.", "r²SCAN can choose the wrong magnetic order, or give one to a crystal that really has none."], "caution": "Some of these results are doubtful; see the notes after them.", "values": {"formation_energy_eV_per_atom": -1.633, "energy_above_hull_meV_per_atom": 14, "cohesive_energy_eV_per_atom": 3.49, "band_gap_eV": 0.19, "gap_is_direct": false, "least_direct_gap_eV": 0.32, "density_g_per_cm3": 5.48, "volume_Å3_per_atom": 12.24, "magnetic_order": "antiferromagnetic", "kind_of_order_is_decided_in_this_method": true, "net_moment_μB_per_formula_unit": 0.0, "dimensions_of_bonding": 3, "is_polar": false, "nearest_neighbours_Å": {"Rh–F": 1.96, "Pd–F": 2.06}, "neighbours": {"Pd": "6 F at 2.06 Å [PdF₆ octahedron]", "Rh": "6 F at 1.96 Å [RhF₆ octahedron]", "F": "1 Rh at 1.96 Å and 1 Pd at 2.06 Å (Rh–F–Pd 132°)"}, "shortest_distances_of_other_pairs_Å": {"Pd–Rh": 3.68}, "lowest_mixture_of_other_formulas": [{"formula": "PdF3", "space_group": "R-3", "share_of_atoms": 0.5, "formation_energy_eV_per_atom": -1.483, "structure_is_from": "our own calculations"}, {"formula": "RhF3", "space_group": "R-3c", "share_of_atoms": 0.5, "formation_energy_eV_per_atom": -1.811, "structure_is_from": "the Materials Project"}], "energy_above_that_mixture_meV_per_atom": 14}, "structure": {"cell": {"a": 4.931, "c": 13.945}, "sites": [["Pd", "3a", 0, 0, 0], ["Rh", "3b", 0, 0, 0.5], ["F", "18f", 0.0118, 0.341, 0.2477]], "relaxed_in": "r²SCAN", "before_relaxation": {"source": "a calculated one from the Open Quantum Materials Database", "space_group": "R-3", "cell": {"a": 4.816, "c": 13.767}, "sites": [["Pd", "3a", 0, 0, 0], ["Rh", "3b", 0, 0, 0.5], ["F", "18f", 0.0124, 0.3203, 0.2477]]}}, "notes_on_the_results": {"notes": ["Through its 6 F, Pd shares corners with 6 Rh. Through its 6 F, Rh shares corners with 6 Pd.", "The relaxed crystal is itself among the listed phases, one built by analogy with a form of NiRhF₆.", "In its magnetic order, a distortion strains the crystal by up to 2.8% and shifts atoms by up to 0.05 Å, which is averaged out in the structure that is given. Before that averaging, Pd has 6 F (2 at 2.01, 2 at 2.02 and 2 at 2.16 Å).", "Without a U, the gap in r²SCAN of a compound with moments on an open d shell can be several times too narrow."]}, "run_times": {"relaxation_and_ground_state": ["The learned potential PET-MAD, first guess at the structure, which DFT may not use (8 atoms): 11 s on 4 vCPUs (Intel Xeon).", "r²SCAN single point, 8 runs (8 atoms): from 7 s (100 k-points, spin-polarised) to 15 s (8×8×8 k-mesh, spin-polarised, light settings) on 4 vCPUs (AMD EPYC), summing to 81 s.", "r²SCAN single point, 17 runs (spin-polarised): from 7 s (8 atoms, 6×6×6 k-mesh, light settings) to 59 s (32 atoms, 256 k-points) on 16 vCPUs (AMD EPYC), summing to 5.3 min.", "r²SCAN relaxation, 5 runs (spin-polarised): from 13 s (8 atoms, 432 k-points, 7 steps) to 2.5 min (32 atoms, 100 k-points, 15 steps) on 16 vCPUs (AMD EPYC), summing to 7.4 min.", "r²SCAN single point with band energies, 2 runs (16 atoms, 512 k-points, spin-polarised): 21 s (bands at 37 k-points) and 43 s (bands at 292 k-points) on 16 vCPUs (AMD EPYC).", "Together these used 3.8 vCPU-hours."]}}